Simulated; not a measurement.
{"material": "amorphous Si₆₅Al₂₃Ba₁₂ oxynitride with 19% N", "nominal_atomic_percent": {"Al": 8.81, "Ba": 4.59, "N": 11.73, "O": 49.99, "Si": 24.89}, "how_its_cells_were_made": "The learned potential PET-MAD-S 1.6 cooled 6 melts of about 98 atoms (starting temperature 3700 to 4300 K) at 81 to 95 K/ps, with its pressure corrected to DFT's, to 45% of their starting temperature, and then to 300 K in a few ps. VASP, in r²SCAN+rVV10 without spin, then relaxed each glass's atoms and volume at 0 K. Springs kept the hot anions from pairing. So fast a quench leaves more disorder than a real glass has, and the composition may really crystallise or unmix.", "cell": "Number 6 of 6. One cell's values scatter about the glass's.", "atoms_in_the_cell": {"Al": 8, "Ba": 5, "N": 12, "O": 49, "Si": 25}, "structure": {"method": "A learned potential's quench, last relaxed in r²SCAN+rVV10 by our DFT code.", "cubic_cell_side_angstrom": 10.898, "positions_angstrom": {"Al": [[6.74, 8.96, 8.39], [1.2, 1.86, 6.08], [8.81, 2.31, 3.03], [4.61, 1.35, 10.26], [2.96, 5.54, 3.41], [1.52, 4.06, 9.78], [5.89, 10.65, 4.12], [7.33, 6.86, 6.33]], "Ba": [[9.61, 7.48, 10.24], [4.73, 5.75, 8.71], [7.84, 3.95, 10.8], [5.94, 3.87, 4.42], [2.87, 1.24, 3.02]], "N": [[9.7, 3.29, 8.05], [5.0, 3.07, 6.76], [4.94, 2.34, 0.92], [0.96, 1.49, 7.9], [9.14, 0.75, 9.04], [5.51, 5.15, 0.45], [1.05, 7.48, 8.8], [9.98, 9.48, 4.35], [3.68, 0.57, 7.35], [4.84, 9.01, 8.51], [2.88, 4.23, 0.15], [7.78, 6.6, 1.11]], "O": [[1.32, 8.0, 4.45], [2.08, 4.91, 8.39], [10.07, 7.4, 2.62], [2.91, 1.48, 9.81], [6.84, 7.27, 7.91], [8.28, 8.09, 5.7], [5.26, 9.04, 4.29], [8.11, 5.89, 3.7], [5.96, 6.57, 5.22], [7.05, 4.11, 8.12], [5.58, 0.22, 2.46], [0.73, 9.58, 10.51], [0.74, 0.88, 1.21], [1.87, 5.99, 2.17], [7.13, 2.33, 2.53], [0.35, 5.73, 6.68], [7.3, 0.88, 0.37], [0.95, 0.46, 5.05], [10.51, 5.33, 4.35], [4.73, 10.55, 10.73], [9.55, 2.65, 1.44], [7.53, 10.55, 4.6], [0.49, 5.09, 10.88], [9.47, 10.36, 0.65], [5.44, 6.89, 2.56], [0.31, 3.24, 5.63], [7.4, 1.78, 7.03], [9.81, 1.1, 3.62], [4.95, 0.99, 4.94], [7.42, 10.15, 7.37], [4.0, 4.29, 2.66], [8.58, 3.46, 4.33], [0.3, 2.58, 10.21], [2.18, 4.95, 4.8], [9.57, 0.49, 6.3], [7.64, 9.48, 9.87], [5.8, 2.05, 9.19], [3.64, 7.06, 4.27], [3.25, 9.14, 6.06], [2.63, 6.82, 6.7], [2.3, 9.94, 8.53], [5.53, 7.87, 0.03], [3.07, 8.42, 10.5], [0.73, 9.42, 2.22], [7.75, 8.41, 3.16], [1.11, 3.36, 1.87], [8.39, 5.27, 6.23], [8.87, 5.67, 8.9], [2.81, 2.24, 5.46]], "Si": [[2.62, 7.79, 5.4], [8.67, 4.53, 7.84], [0.16, 10.27, 0.96], [4.59, 9.02, 10.25], [8.32, 9.15, 4.51], [6.26, 2.67, 7.77], [0.15, 2.39, 0.98], [2.37, 0.81, 8.47], [5.28, 7.49, 4.05], [0.72, 4.75, 5.4], [4.17, 1.74, 6.18], [1.6, 4.82, 1.13], [10.27, 0.19, 4.84], [9.0, 4.96, 4.66], [8.36, 0.53, 7.4], [0.09, 8.5, 3.45], [4.38, 4.02, 1.0], [8.44, 7.06, 2.57], [6.23, 1.38, 1.56], [1.44, 6.28, 7.74], [10.4, 1.99, 8.71], [3.73, 9.77, 7.49], [6.08, 6.63, 1.03], [1.76, 8.71, 9.59], [8.34, 10.84, 10.4]]}}, "density": {"method": "The volume that VASP's r²SCAN+rVV10 gave after the learned potential's quench.", "known_error": "It was 4% from the measured density (root mean square) in 45 oxide glasses and dense films.", "g_per_cm3": 3.28}, "thermal_conductivity": {"method": "Calculated by the harmonic theory of Allen and Feldman, in r²SCAN+rVV10 without spin, by our plane-wave PAW DFT code. That relaxed the cell's atoms again at its volume, to 0.003 eV/Å, and found its force constants by perturbation theory, at 500 eV and Γ. They were interpolated to 4×4×4 wavevectors, with the long-ranged forces of the Born charges. A mode's diffusivity sums its couplings to the others by the heat flux, and we gave that sum's delta function a Gaussian's standard deviation of 1.5 meV, which is four spacings of the lower half of the modes. The modes have Bose–Einstein statistics, and the structure is frozen at every temperature. Anharmonicity, the long free paths of sound waves, any electrons' heat and a film's interfaces are left out.", "known_error": "It usually reads low, and it failed its check on films. For about 55 bulk oxide glasses at room temperature, it gave a median 0.8 of the measured value, and 0.65 to 1.1 for eight in ten. About a quarter of those were measured as diffusivities, which we multiplied by our own heat capacities. For 19 oxide and nitride films the median was 0.8 too, but that range was 0.5 to 1.6, and it predicted the changes between one laboratory's films no better than assuming none. In–Zn and In–Ga–Zn oxides read 0.45 to 0.75, and no oxide of Hf or Zr could be checked. Other temperatures are nearly unchecked, and the cold values can be much lower still, as Si₃N₄'s was at 100 K.", "at_300_k_w_per_m_k": 0.972, "along_x_y_and_z_at_300_k_w_per_m_k": [1.03, 0.93, 0.96], "by_temperature_w_per_m_k": {"100 K": 0.43, "150 K": 0.637, "200 K": 0.785, "250 K": 0.892, "300 K": 0.972, "400 K": 1.08, "500 K": 1.14, "600 K": 1.19}}, "dielectric_response": {"method": "Perturbation theory in r²SCAN+rVV10 by our DFT code, on a shifted 2×2×2 mesh, with the ions' part from the harmonic modes at Γ. One soft mode can dominate that part in a cell.", "known_error": "These weren't themselves checked against measurements. In 356 oxide cells both constants were a median 2% above those of a method in VASP, whose static constant erred by about 25% against measured oxides. That one was 1.6 to 1.8 times too high for five of nine films with much La or Zr, and only 0.4 to 0.6 of the four highest measured constants, those of Nb₂O₅, SrTa₂O₆, LaLuO₃ and a bismuth borate.", "electronic_dielectric_constant": 2.87, "static_dielectric_constant": 7.68, "mean_born_charges_e": {"Al": 2.74, "Ba": 2.64, "N": -2.19, "O": -1.83, "Si": 3.23}}, "run_times": ["r²SCAN+rVV10 relaxation, perturbation theory with a field and Allen–Feldman sums in our DFT code (99 atoms): 379 s on 16 vCPUs (AMD EPYC)."]}